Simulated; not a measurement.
{"film": "amorphous In–Sn–Zn oxide (In:Sn:Zn = 4:1:1)", "defect": "a proton", "series": "Protons in whole cells of amorphous oxides, from film to film", "method": "Plane-wave PAW DFT in our DFT code, at the one k-point (¼, ¼, ¼) and at the film's own fixed lattice. r²SCAN found the structures, with the middle of a smooth cutoff at 330 eV in the searches and then at 540 eV. HSE06, DD-PBE0 and HISS are single points at those structures, at 510 eV. DD-PBE0 has 1/ε∞ = 0.248 of exact exchange, by the film's calculated ε∞, and HISS is a double range-separated hybrid. An even number of electrons was relaxed without spin, and then tested for a lower magnetic state in r²SCAN, but not in the hybrids. \"HSE06, relaxed\" has each structure converged again in HSE06. The search alone was at the k-point (½, ½, ½). A site is named by the metals about its O in the perfect film. The proton was relaxed from three starts on every O, and from more on the lower ones, with no anneal of the film. The hydride was relaxed in holes throughout the cell, and again about the lowest. A minimum or a hop wasn't kept if its atoms that move over 0.5 Å are 20 or more, and form a chain across the cell, and so join their own images. A glass can relax for good when it's disturbed. So at low or limiting minima the defect was undone and the film relaxed, and any gain of over 0.05 eV was added back there, and at each minimum that is nearer to that film than to the first. That test can miss a gain, so a low site may still owe some of its depth to one. It can also find a gain that a form hadn't taken, which puts that form too high. At −1, H was also searched throughout the cell as a hydroxyl beside two electrons that metals trap, mostly by drawing two metals together as the O between them made way, or by making room for a lone pair on any Sn, Sb or Ge. That search was at (¼, ¼, ¼), and passed over any form whose undoing left the glass itself lower. Each such form has its own correction for images. It had no hops, so how fast it arises is unknown. Hops between those minima were then tried in rounds, the likeliest to carry the flow first, by nudged elastic bands or from guessed saddles, and each saddle was converged and relaxed down both sides. It gets the lesser of their gains, and lies no lower than either. A converged elastic band also joins its own ends, at its top, and a low one that failed to was run longer, with twice the images. A band can step over a narrow saddle or a gain, or pass through a minimum or a hop that spans the cell, and so may join its ends too low. The search paired only minima whose O lie within 3.5 Å in the perfect film, and tried at most two hops between two O. But the film can shift two O together, so a last stage also allowed pairs whose O lie further apart, and any hop that was guessed to be low. It tried those that were likely to lower the way across, in up to six rounds. The long-range barrier is the top of the lowest way that was found from a site to its own periodic image, over the cell's lowest site, without the zero-point energy. The diffusivity D is that of one defect in equilibrium on the whole periodic network, as the mean of three axes. The search aims at the lowest way in any direction, so D is often that of one channel, which repeats from cell to cell. Rates are from harmonic transition-state theory with quantum modes and no thermal expansion, times Skodje and Truhlar's tunnelling factor for a parabolic barrier. A prefactor is one saddle's rate divided by exp(−barrier/kT), so it includes the zero-point energy, which the barrier leaves out. Every method's rate has r²SCAN's prefactor, in which any other mode within 15 cm⁻¹ of zero counts as 15. The modes are the whole cell's, at the search's settings. A site's share of the time includes its vibrations' free energy, and a rate from the lowest site counts only for that site's share. Only the sites and saddles that matter most were converged at 540 eV, and have their own hybrids and modes. The rest keep the search's energies, moved as those moved on average, though a hybrid can reorder them by a few tenths of an eV. A step's free energy is never taken as lower than that of either end. Where unconverged minima more than halved D in that way, the weightiest were converged too. A missed hop would make D too low, and a missed deeper site too high. A real film also has rarer and deeper sites than one cell, and other defects that trap, so fewer defects should move more slowly there. A formation energy has the Fermi level at the same method's conduction edge, with the atoms at rest, counts O from ½O₂ and H from ½H₂, and has Kumagai and Oba's correction for a charge's images, as the mean over the cell's converged structures at that charge. The level is the Fermi level at which the lowest forms that were found at the two charges tie, wherever they lie in the cell. It's counted from that edge, so one in the gap is negative. D at the edge is for the Fermi level at the conduction edge, if the proton freely becomes the cell's lowest hydride or, where that was searched, its lowest hydroxyl beside two trapped electrons, which are assumed not to move. It counts H's own three modes in each. A hydride can in fact hop, which may raise it by several decades where the (+1/−1) level is in the gap, while a lower form at −1 would lower it. A metal counts as bonded to O and to H within 2.65 and 2.45 Å for In, 2.6 and 2.35 Å for Sn and 2.5 and 2.25 Å for Zn. A bond to O is broken or made if it passes that by 0.15 Å on both sides.", "film's_making": "The film is modelled by 6 cubic and periodic cells of 150 atoms, with no surface and no hydrogen of their own. They're fully oxidised (In at +3, Sn at +4, Zn at +2), so no cation dopes them, and they have no carriers. A learned potential cooled each from a melt, at 30 K/ps from 1,900 to 700 K, at no pressure. Its cations began mixed at random, and cells so small can't show whether they would separate. r²SCAN relaxed the cells to zero pressure, though a cube keeps a shear stress, mostly of 1 to 2 GPa, and aged them: it put a vacancy (neutral, and +2) or a proton at each O, or a hydride beside each metal atom, relaxed, undid that and relaxed again, and kept forms that were over 0.04 eV lower with no O–O or metal–metal bond. A wider search can still find lower ones. A sputtered or ALD film isn't made so, and its structure may differ.", "known_errors": "The following tests are of the same methods in amorphous In–Ga–Zn oxides, and not in this film. In six cells of different compositions, r²SCAN's search went on with more starts at every O and about 70% more hops, but within its limits on which minima it pairs. That moved the barrier by at most 0.04 eV (3%), and D at 300 °C by at most 0.4 of a decade. An anneal by a learned potential, of 32 ps at up to 900 K, then led to a deeper site in two, by 0.12 and 0.18 eV (9 and 15% of the barrier, and about a decade in D), or in all six, by up to 0.5, if changes that span the cell count. In 14 cells the lowest site and the two weightiest saddles were converged again in a cell eight times as large, in r²SCAN at the lower cutoff and with no new search. The heights of 27 saddles moved by 0.12 eV (root mean square; 9% of the mean barrier), and by up to 0.3, while 1 didn't converge. None of those cells was of lowered density. Some of a site's depth in a hybrid may be a gain of the film's that r²SCAN lacks. The remaining tests were of single hops in such films. At the full cutoff and with opposite finite differences, 12 hops' r²SCAN prefactors moved by 0.08 of a decade (root mean square; 20%), but the harmonic approximation itself wasn't tested. At the same structures, 31 r²SCAN barriers differed in VASP by 0.05 eV (root mean square; 6%). Against the RPA at the same structures, 36 barriers of defects with H were on average 12% lower in r²SCAN, and 7 to 8% in HSE06 and DD-PBE0, while HISS's scattered by 12%. For 24 of bare vacancies, the root mean square difference was 5% in HSE06 and DD-PBE0, 10% in r²SCAN and 14% in HISS.", "lab_check": "Nothing that this method gives for defects in this film has been checked against measurements. Against six measured amorphous oxides with Sn or Mg, HSE06's gaps were on average 31% too narrow, and HISS's and DD-PBE0's 12 and 15% off (root mean squares). What follows is of the same method in oxides of In, Ga and Zn alone. For H⁺ in crystalline In₂O₃, HSE06's diffusivity at 450 °C was 6 times the measured one, within our bar of 30 times, but its activation energy was 44% (0.21 eV) too high, which misses our bar of 25%. In amorphous InGaZnO₄, HSE06's diffusivity (a geometric mean of eight cells) was off from four measured ones by a factor of 12 (from the logarithms' root mean square), within the bar of 30, being about 12 times too low at 100 °C and 19 times too high at 400. Its activation energy was 54% (0.44 eV) over the slope through those four, which misses the bar of 25%, and the other methods' were 46 to 68% over. The search was widened after the first comparison, in which HSE06 had a factor of 14 and 61%. The four are from one study, by way of a later paper's figure, of films rich in H whose ratio we took to be 1:1:1, and don't lie on one line: deuterium's slope up to 200 °C is 0.89 eV, and H's from 300 °C is 1.29. In crystalline ZnO, where we set no bar as measured slopes disagree, HSE06's diffusivity at 300 °C was about 85 times two measured ones, which traps may lower. Models of films' anneals and transistors' drift that were built on like calculations have missed their tests against measurements.", "cell": {"name": "cell 6", "atoms": "In40 Sn10 Zn10 O90", "side_Å": 12.47, "film's_density_g/cm³": 6.72, "defects_per_cm³": "5e+20"}, "search": "408 relaxations and 362 tried hops (2 of them in the last stage) gave 266 minima and 300 saddles that were kept. Of those, 4 sites and 11 tops were converged at 540 eV and kept, which in r²SCAN at 300 °C have 100% of the defect's time and 42% of the resistance. The main ones are given.", "lowest_sites": [{"site": "O 139 (In3)", "hydrogen": [{"nearest_O_Å": 0.969, "next_O_Å": 2.31, "between_those_O_Å": 3.04, "nearest_O's_metals": "In at 2.19 Å (6 O), In at 2.22 Å (5 O), In at 2.57 Å (6 O)", "Bader_charge_e": 0.58}], "film's_change": {"furthest_move": "In by 0.45 Å", "bonds_made": "1 In–O"}, "over_the_lowest_eV": {"r²SCAN": 0.0, "HSE06": 0.09, "DD-PBE0": 0.08, "HISS": 0.22, "HSE06, relaxed": 0.09}, "share_of_the_defect's_time_in_r²SCAN": {"100 °C": "40%", "400 °C": "30%"}}, {"site": "O 139 (In3)", "hydrogen": [{"nearest_O_Å": 0.968, "next_O_Å": 2.16, "between_those_O_Å": 2.96, "nearest_O's_metals": "In at 2.14 Å (5 O), In at 2.15 Å (6 O)", "Bader_charge_e": 0.6}], "film's_change": {"furthest_move": "In by 1.10 Å", "move_over_0.5_Å": "1 In", "bonds_broken": "2 In–O", "bonds_made": "2 In–O"}, "over_the_lowest_eV": {"r²SCAN": 0.04, "HSE06": 0.17, "DD-PBE0": 0.17, "HISS": 0.38, "HSE06, relaxed": 0.16}, "share_of_the_defect's_time_in_r²SCAN": {"100 °C": "55%", "400 °C": "61%"}}, {"site": "O 72 (In2Zn)", "hydrogen": [{"nearest_O_Å": 1.015, "next_O_Å": 1.5, "between_those_O_Å": 2.48, "nearest_O's_metals": "Zn at 1.89 Å (4 O), In at 2.08 Å (5 O)", "Bader_charge_e": 0.63}], "film's_change": {"furthest_move": "O by 0.70 Å", "move_over_0.5_Å": "2 O and 1 In", "bonds_broken": "1 In–O", "bonds_made": "1 In–O"}, "over_the_lowest_eV": {"r²SCAN": 0.07, "HSE06": 0.0, "DD-PBE0": 0.0, "HISS": 0.0, "HSE06, relaxed": 0.0}, "share_of_the_defect's_time_in_r²SCAN": {"100 °C": "1%", "400 °C": "2%"}}], "lowest_way_across_in_r²SCAN": {"steps": 14, "sites": "O 117 (SnZn2), O 126 (In2Zn2), O 122 (In2Sn), O 118 (InSnZn), O 125 (In2Sn), O 85 (In3), O 75 (In3Zn), O 117 (SnZn2)"}, "limiting_steps": [{"step": "the proton moves to another O", "top": "a saddle", "sites": ["In3", "In2Zn"], "H_moves_Å": 2.34, "film's_change": {"furthest_move": "O by 0.41 Å"}, "hydrogen": [{"nearest_O_Å": 1.121, "next_O_Å": 1.33, "between_those_O_Å": 2.44, "nearest_O's_metals": "In at 2.13 Å (5 O), In at 2.28 Å (6 O), In at 2.31 Å (5 O)", "Bader_charge_e": 0.58}], "atoms_within_3.5_Å_of_the_moving_H_xyz": "H 0.00 0.00 0.00; O 1.08 -0.24 0.17; O -1.27 0.12 -0.37; In 0.15 -1.21 -1.70; In 0.64 0.45 2.14; Zn -0.97 2.13 -0.34; O -1.58 0.43 2.56; O -0.07 2.47 1.79; In -2.76 -0.66 1.14; O 0.87 3.03 -0.53; O -0.91 -2.92 -1.15; O 0.92 1.20 -2.90; In 3.18 -0.90 -0.42; O 0.75 -1.45 2.98; O 2.12 -1.75 -2.13", "imaginary_wavenumber_cm⁻¹": 410, "over_the_lowest_site_eV": {"r²SCAN": 1.46, "HSE06": 1.47, "DD-PBE0": 1.47, "HISS": 1.58, "HSE06, relaxed": 1.47}, "prefactor_from_r²SCAN's_lowest_site_THz": {"100 °C": 100.0, "200 °C": 56.0, "300 °C": 38.0, "400 °C": 28.0}, "share_of_the_network's_resistance_in_r²SCAN": {"100 °C": "34%", "400 °C": "10%"}}, {"step": "the proton turns on its O", "top": "a saddle", "sites": ["SnZn2"], "H_moves_Å": 1.76, "film's_change": {"furthest_move": "O by 0.87 Å", "move_over_0.5_Å": "3 O, 1 Zn, 1 Sn and 1 In", "bonds_broken": "2 In–O, 1 Sn–O and 1 Zn–O", "bonds_made": "1 In–O and 2 Zn–O"}, "hydrogen": [{"nearest_O_Å": 0.97, "next_O_Å": 2.27, "between_those_O_Å": 2.75, "nearest_O's_metals": "Zn at 2.01 Å (5 O), Sn at 2.06 Å (6 O)", "Bader_charge_e": 0.56}], "atoms_within_3.5_Å_of_the_moving_H_xyz": "H 0.00 0.00 0.00; O 0.60 -0.40 -0.65; Zn -0.84 1.78 -0.78; O -0.12 -1.33 1.83; O 0.22 2.08 0.91; O -2.16 0.32 -0.75; Sn 1.57 -1.58 0.72; Zn -0.69 -1.08 -2.03; In 0.25 0.88 2.63; O 2.26 0.21 1.88; O -0.37 1.39 -2.83; In -3.00 0.59 1.14", "imaginary_wavenumber_cm⁻¹": 288, "over_the_lowest_site_eV": {"r²SCAN": 1.41, "HSE06": 1.54, "DD-PBE0": 1.54, "HISS": 1.76, "HSE06, relaxed": 1.52}, "prefactor_from_r²SCAN's_lowest_site_THz": {"100 °C": 9.9, "200 °C": 10.0, "300 °C": 10.0, "400 °C": 11.0}, "share_of_the_network's_resistance_in_r²SCAN": {"100 °C": "14%", "400 °C": "9%"}}, {"step": "the proton moves to another O", "top": "a saddle", "sites": ["In2SnZn", "Sn2Zn2"], "H_moves_Å": 2.53, "film's_change": {"furthest_move": "Zn by 0.55 Å", "move_over_0.5_Å": "1 Zn and 1 O", "bonds_broken": "1 In–O and 1 Sn–O"}, "hydrogen": [{"nearest_O_Å": 1.195, "next_O_Å": 1.23, "between_those_O_Å": 2.38, "nearest_O's_metals": "Sn at 2.12 Å (6 O), Zn at 2.17 Å (6 O), In at 2.25 Å (6 O)", "Bader_charge_e": 0.58}], "atoms_within_3.5_Å_of_the_moving_H_xyz": "H 0.00 0.00 0.00; O -0.41 0.99 0.53; O 0.65 -1.03 -0.16; Sn 1.16 0.32 1.77; Zn -0.96 1.13 -1.57; Zn -1.22 -1.89 -0.17; O -0.02 -1.31 2.31; O -1.72 -0.98 -1.86; O 0.76 0.44 -2.63; Sn 1.88 -1.06 -1.77; O -2.49 -0.96 1.00; In -2.56 1.32 1.08; O 2.30 1.95 1.17; O -0.19 3.01 -1.58; O 3.33 -0.06 -0.76", "imaginary_wavenumber_cm⁻¹": 827, "over_the_lowest_site_eV": {"r²SCAN": 1.58, "HSE06": 1.58, "DD-PBE0": 1.59, "HISS": 1.72, "HSE06, relaxed": 1.57}, "prefactor_from_r²SCAN's_lowest_site_THz": {"100 °C": 520.0, "200 °C": 240.0, "300 °C": 150.0, "400 °C": 110.0}, "share_of_the_network's_resistance_in_r²SCAN": {"100 °C": "7%", "400 °C": "9%"}, "sets_the_barrier_in": ["HSE06", "DD-PBE0", "HISS", "HSE06, relaxed"]}, {"step": "the proton moves to another O", "top": "a saddle", "sites": ["In3Zn", "SnZn2"], "H_moves_Å": 1.46, "film's_change": {"furthest_move": "O by 0.51 Å", "move_over_0.5_Å": "1 O", "bonds_broken": "1 In–O", "bonds_made": "1 Sn–O"}, "hydrogen": [{"nearest_O_Å": 1.221, "next_O_Å": 1.3, "between_those_O_Å": 2.49, "nearest_O's_metals": "Sn at 2.10 Å (6 O), Zn at 2.11 Å (5 O), Zn at 2.25 Å (6 O)", "Bader_charge_e": 0.59}], "atoms_within_3.5_Å_of_the_moving_H_xyz": "H 0.00 0.00 0.00; O -0.66 -0.95 0.40; O 0.46 0.98 -0.72; Zn -2.11 0.56 0.71; In -0.19 -0.56 -2.28; O -2.00 0.31 -1.74; O -0.98 1.21 2.26; In 1.61 0.94 2.27; In -1.16 2.21 -1.62; Sn -0.05 -2.39 1.80; Zn -2.33 -1.90 -0.77; O 3.07 0.78 0.57; O 1.72 -2.65 0.70; O -0.60 -2.65 -1.81; O 0.68 -0.78 3.12; In 2.23 2.38 -0.49; O -2.19 2.55 0.22; O 1.21 2.92 1.44; O 1.73 -1.13 -2.80", "imaginary_wavenumber_cm⁻¹": 1258, "over_the_lowest_site_eV": {"r²SCAN": 1.43, "HSE06": 1.65, "DD-PBE0": 1.65, "HISS": 2.02, "HSE06, relaxed": 1.62}, "prefactor_from_r²SCAN's_lowest_site_THz": {"100 °C": 11000.0, "200 °C": 3200.0, "300 °C": 1600.0, "400 °C": 960.0}, "share_of_the_network's_resistance_in_r²SCAN": {"100 °C": "1%", "400 °C": "2%"}, "sets_the_barrier_in": ["r²SCAN"]}], "long-range_barrier_eV": {"r²SCAN": 1.43, "HSE06": 1.58, "DD-PBE0": 1.59, "HISS": 1.72, "HSE06, relaxed": 1.57}, "its_range_across_methods": {"eV": 0.29, "percent_of_their_mean": 19}, "that_barrier_plus_the_lowest_site's_formation_energy_eV": {"r²SCAN": -0.27, "HSE06": -0.05, "DD-PBE0": 0.26, "HSE06, relaxed": -0.02}, "level_(+1/−1)_between_the_lowest_forms,_with_H⁻_alone_at_−1,_from_the_conduction_edge_eV": {"r²SCAN": 1.61, "HSE06": 1.52, "DD-PBE0": 1.22, "HISS": 1.18, "HSE06, relaxed": 1.48}, "that_level_with_the_lower_of_H⁻_and_a_hydroxyl_beside_two_trapped_electrons_eV": {"r²SCAN": 1.12, "HSE06": 1.01, "DD-PBE0": 0.71, "HISS": 0.74, "HSE06, relaxed": 0.96}, "methods_agree_on_that_one's_sign": true, "note_on_it": "In r²SCAN it rests on a shallow trap, whose electrons the band may take in a larger cell.", "diffusivity": {"100 °C": {"log10_of_D_in_cm²/s": {"r²SCAN": -19.9, "HSE06": -20.0, "DD-PBE0": -20.0, "HISS": -22.9, "HSE06, relaxed": -19.8}, "range_in_decades": 3.1, "log10_of_D_at_the_edge": "the same", "proton's_over_deuteron's_in_r²SCAN": 2.4}, "200 °C": {"log10_of_D_in_cm²/s": {"r²SCAN": -15.9, "HSE06": -16.0, "DD-PBE0": -16.1, "HISS": -18.1, "HSE06, relaxed": -15.9}, "range_in_decades": 2.2, "log10_of_D_at_the_edge": "the same", "proton's_over_deuteron's_in_r²SCAN": 2.0}, "300 °C": {"log10_of_D_in_cm²/s": {"r²SCAN": -13.3, "HSE06": -13.4, "DD-PBE0": -13.5, "HISS": -15.0, "HSE06, relaxed": -13.3}, "range_in_decades": 1.6, "log10_of_D_at_the_edge": "the same", "proton's_over_deuteron's_in_r²SCAN": 1.7}, "400 °C": {"log10_of_D_in_cm²/s": {"r²SCAN": -11.5, "HSE06": -11.6, "DD-PBE0": -11.6, "HISS": -12.8, "HSE06, relaxed": -11.5}, "range_in_decades": 1.3, "log10_of_D_at_the_edge": "the same", "proton's_over_deuteron's_in_r²SCAN": 1.6}}, "Arrhenius_fit_of_D": {"activation_energy_eV": {"r²SCAN": 1.39, "HSE06": 1.4, "DD-PBE0": 1.4, "HISS": 1.68, "HSE06, relaxed": 1.38}, "log10_of_D0_in_cm²/s": {"r²SCAN": -1.1, "HSE06": -1.2, "DD-PBE0": -1.2, "HISS": -0.2, "HSE06, relaxed": -1.2}}, "notes": ["The defect was undone at 57 minima of charge +1, and the film gained under 0.05 eV at each."], "run_times": ["rough r²SCAN relaxations of a search, in our DFT code, 63 runs (150 atoms): 40 to 181 s each on 4 vCPUs (AMD EPYC, AMD EPYC 9755, Intel Xeon).", "rough r²SCAN searches for saddles, from guesses or nudged elastic bands, with their descents, in our DFT code, 361 runs (151 atoms): 107 to 2,597 s each on 4 vCPUs (AMD EPYC, AMD EPYC 9755, Intel Xeon).", "rough r²SCAN nudged elastic bands with twice the images, and their saddles and descents, in our DFT code (151 atoms): 1,179 s on 8 vCPUs (AMD EPYC 9755).", "r²SCAN relaxation and single point, in our DFT code, 4 runs (151 atoms): 204 to 378 s each on 8 vCPUs (AMD EPYC 9755, Intel Xeon).", "single points in HSE06, DD-PBE0, HISS, with the search for lower states, in our DFT code, 15 runs (151 atoms): 36 to 66 s each on one H100.", "HSE06 relaxation and single point, in our DFT code, 4 runs (151 atoms): 21 to 37 s each on one H100.", "the whole cell's rough r²SCAN force constants, by finite differences, in our DFT code, 15 runs (151 atoms): 102 to 175 s each on one H100.", "r²SCAN saddle search and single point, in our DFT code, 11 runs (151 atoms): 241 to 446 s each on 8 vCPUs (AMD EPYC, AMD EPYC 9755, Intel Xeon).", "HSE06 saddle search and single point, in our DFT code, 11 runs (151 atoms): 27 to 57 s each on one H100.", "the molecule H₂ in each method, in our DFT code (2 atoms): 56 s on one H200."]}